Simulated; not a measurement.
{"formula": "Ca4RhCu3", "space_group": "Pmm2", "property": "optical response and colour of a metal", "method": {"name": "r²SCAN", "program": "dft", "known_error": "In our tests on 21 metals, its reflectance near 633 nm missed the measured one by 4 percentage points in the median, but by 19 to 28 in copper, TiN and AuAl₂, and in an earlier test by 38 in VN."}, "notes": ["The spectrum is that of independent particles, without local fields or spin–orbit coupling. The free electrons' damping isn't calculated, but taken as 0.1 eV. The transitions between bands are smeared by 0.1 eV, and their lifetimes, which would smooth peaks and dips, are left out.", "A reflectance is a flat surface's at normal incidence, and the colour is that of its mirror reflection in daylight. They and ε are means over polarisations. The film is free-standing and has that mean ε, and the sunlight is AM1.5G. The sphere is far smaller than the wavelength, and a value for a range is a mean over photon energy.", "r²SCAN puts the filled d bands of Cu too high, so any transitions from them begin too low, in a true metal by some tenths of an eV.", "The lowest plasmon is taken as the first energy at which ε₁ rises through zero with an ε₂ under 2, or under 5 if that zero is sharp. The strongest peak of energy loss can lie far higher."], "structure": {"cell": {"a": 4.156, "b": 4.186, "c": 10.676}, "sites": [["Ca", "1a", 0, 0, 0], ["Ca", "1b", 0, 0.5, 0.2955], ["Ca", "1c", 0.5, 0, 0.5203], ["Ca", "1d", 0.5, 0.5, 0.7914], ["Rh", "1a", 0, 0, 0.714], ["Cu", "1b", 0, 0.5, 0.5893], ["Cu", "1c", 0.5, 0, 0.2072], ["Cu", "1d", 0.5, 0.5, 0.0957]], "relaxed_in": "r²SCAN", "starting_structure": "a calculated one from the Alexandria database"}, "values": {"unscreened_plasma_energy_of_free_electrons_eV": 3.63, "least_unscreened_plasma_energy_over_polarisations_eV": 2.6, "polarisation_of_plasmon_and_onset": "along b", "lowest_plasmon_eV": 6.49, "interband_onset_eV": null, "reflectance_percent": {"450 nm": 49, "550 nm": 58, "633 nm": 57, "650 nm": 57}, "permittivity_at_633_nm": {"ε1": -4.8, "ε2": 13}, "interband_ε2": {"0.5 eV": 57, "0.75 eV": 40, "1 eV": 26, "1.25 eV": 20, "1.5 eV": 15, "2 eV": 13, "3 eV": 7.0, "5 eV": 3.1}, "plasmonic_quality_−ε1/ε2_at_633_nm": 0.37, "colour_CIELAB": {"L*": 80, "a*": -2, "b*": 7, "C*": 8}, "sunlight_absorbed_by_an_opaque_piece_percent": 40, "daylight_through_a_10_nm_film_percent": 37, "width_of_hyperbolic_range_eV": 0.0, "absorption_of_a_small_sphere_in_water_um2_per_um3": {"400 to 700 nm": 28, "700 to 1350 nm": 7.3}, "mean_interband_ε2_from_800_to_2500_nm": 29}, "ground_state": {"method": "r²SCAN", "program": "dft", "energy_above_hull_meV_per_atom": 23, "magnetic_order": "none"}, "notes_on_the_results": {"notes": ["The free electrons' plasma energy is 3.63 eV (3.3 along a, 4.7 along b and 2.6 along c). The plasmon is given for light polarised along b, where the crystal conducts best. With the transitions between bands, the lowest plasmon lies at 6.49 eV, where that polarisation's ε₁ rises through zero and ε₂, with the free electrons' part, is 1.7. By axis, the lowest plasmons are: none under 8 eV along a, 6.49 eV along b and none under 8 eV (a zero at 0.40 eV is too damped) along c.", "For light polarised along b, the ε₂ of the transitions between bands is already over 1 at 0.3 eV, the lowest energy that is looked at, so no onset is given. A clear window, in which it stays under 1 just above the plasmon, is looked for only where the plasmon lies under 5 eV.", "At 633 nm, by axis, ε is −1.4 + 14i along a, −11 + 11i along b and −1.7 + 15i along c. Depending on the polarisation, it reflects 49% along a, 70% along b and 51% along c, a contrast of 20 points by the unrounded values.", "The absorption of a small sphere of it in water has no strong, clear peak between 0.5 and 5 eV, but rises to 123 μm² per μm³ by 5 eV. The sphere's plasmon needs ε₁ near −3.5 and a small ε₂.", "From 6.49 eV to 6.62 eV, ε₁ is negative for one polarisation and positive for another, and that is the widest of several such stretches. But to count as hyperbolic it has to be larger in size than ε₂ in both, and no such range is 0.05 eV wide. Within that stretch it comes nearest at 6.56 eV, where ε is −0.46 + 2.9i along a, 0.05 + 1.8i along b and −0.69 + 1.8i along c."]}, "run_times": {"this_property": ["r²SCAN single point with independent-particle optics (8 atoms, 336 k-points, 168-point k-mesh for the optics, 136 bands, k·p interpolation between the k-points): 2.0 min on 4 vCPUs (AMD EPYC)."]}}